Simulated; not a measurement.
{"formula": "Rb2AgCl3", "space_group": "Pnma", "property": "surface energy and band edges", "of": {"face": "(1 0 0)", "termination": "Rb, with Cl (out of AgCl) at 0.40 Å, Rb at 1.55 Å, Cl at 2.13 Å, Ag (out of AgCl) at 2.76 Å and Cl at 3.83 Å beneath it as cut"}, "method": {"name": "r²SCAN+rVV10 on a slab, with HSE06 for the band edges that are marked so", "program": "dft", "known_error": "In our tests on ten faces, ionisation energies were on average 0.4 eV off in HSE06 and 0.8 in r²SCAN, and up to 1.1 and 1.7 too low (MgO), and seven faces' affinities 0.3 and 0.4 eV off on average, and up to 0.9 and 1.2; the surface energy is untested."}, "notes": ["The band edges are the crystal's own, and leave out the face's states in the gap.", "The cut isn't flat, but goes round some atoms.", "The cut breaks 15.3 Rb–Cl (3.26 to 3.41 Å) bonds per nm², for the two new faces together.", "The slab is bare and stoichiometric. A learned potential (PET-OMat) chose its cut and starting positions, from which r²SCAN+rVV10 relaxed it, with its middle held. A reconstruction may have been missed.", "The remaining notes are on the crystal's structure and ground state.", "r²SCAN+rVV10 puts Cu's and Ag's filled d levels too high, so such a compound's gap is typically 1 to 2 eV too narrow, and can close."], "caution": "Some of these results are doubtful; see the notes after them.", "values": {"surface_energy_J_per_m2": 0.34, "ionisation_energy_eV": 4.38, "electron_affinity_eV": 0.89, "ionisation_energy_hse06_eV": 5.09, "electron_affinity_hse06_eV": 0.58, "gap_at_face_eV": 3.27, "empty_surface_states_below_conduction_bottom_eV": 0.22, "tensile_surface_stress_averaged_over_directions_N_per_m": -0.1, "outer_atoms_move_out_from_slab_middle_A": {"Rb": -0.24}}, "structure": {"cell": {"a": 9.065, "b": 4.446, "c": 17.639}, "sites": [["Rb", "4c", 0.0723, 0.25, 0.2122], ["Rb", "4c", 0.2434, 0.25, 0.9584], ["Ag", "4c", 0.1231, 0.25, 0.6328], ["Cl", "4c", 0.0057, 0.25, 0.4023], ["Cl", "4c", 0.1925, 0.25, 0.7752], ["Cl", "4c", 0.3831, 0.25, 0.5732]], "relaxed_in": "r²SCAN+rVV10", "starting_structure": "a measured one from the Crystallography Open Database", "slab": {"atoms": 72, "thickness_A": 27.2, "surface_cell": {"a": 4.45, "b": 17.64, "gamma": 90.0}}}, "ground_state": {"method": "r²SCAN+rVV10", "program": "dft", "energy_above_hull_meV_per_atom": 0, "magnetic_order": "none"}, "notes_on_the_results": {"notes": ["The lowest of the face's empty states lies only 1.12 eV under the vacuum level, and so may reach well outside the face.", "Another cut of this face gives 0.36 J/m²."]}, "run_times": {"this_property": ["The learned potential PET-OMat, first guess at the structure, which DFT may not use (24 atoms): 8 s on 4 vCPUs (AMD EPYC).", "The learned potential PET-OMat, screening and relaxations of candidate slabs, 3 runs (at most 128 atoms): from 98 s (1 face) to 6.8 min (14 faces) on 16 vCPUs, summing to 11 min.", "r²SCAN+rVV10 single point, 15 runs (cell with vacuum): from 13 s (24 atoms, 15 k-points) to 65 s (72 atoms, 10 k-points) on 16 vCPUs (AMD EPYC), summing to 8.2 min.", "r²SCAN+rVV10 single point, 4 runs (24 atoms): from 23 s (6 k-points, cell with vacuum) to 26 s (30 k-points) on 4 vCPUs (AMD EPYC), summing to 99 s.", "r²SCAN+rVV10 relaxation in a fixed cell, 10 runs (cell with vacuum): from 18 s (24 atoms, 8 k-points, 5 steps) to 62 s (72 atoms, 4 k-points, 6 steps) on 16 vCPUs (AMD EPYC), summing to 6.0 min.", "r²SCAN+rVV10 single point with band energies, 5 runs (cell with vacuum): from 65 s (48 atoms, 15 k-points, bands at 21 k-points) to 3.3 min (72 atoms, 10 k-points, bands at 21 k-points) on 16 vCPUs (AMD EPYC), summing to 11 min.", "r²SCAN+rVV10 single point with band energies, 2 runs (24 atoms, bands at 1 k-point): 17 s (10 k-points) and 21 s (18 k-points) on 4 vCPUs (AMD EPYC).", "HSE06 single point (24 atoms, 10 k-points): 18 s on 32 vCPUs (AMD EPYC).", "HSE06 single point, 5 runs (cell with vacuum): from 48 s (24 atoms, 6 k-points) to 1.7 min (48 atoms, 3 k-points) on 16 vCPUs (AMD EPYC), summing to 6.8 min.", "Together these used 12 vCPU-hours.", "These runs were for 5 cuts of its faces together."]}}